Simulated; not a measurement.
{"formula": "CoMnGaO4", "space_group": "P4_122", "property": "electric field gradients and quadrupole couplings", "method": {"name": "r²SCAN+U (U = 2.3 eV on Co and 1.7 eV on Mn)", "program": "dft", "known_error": "In our tests on 74 crystals, none a known magnet or with a U, 83 quadrupole couplings lay typically 10% from the measured ones, but small ones can be far off, and in four salts with nearly degenerate d orbitals Fe's Mössbauer splittings were mostly 1.6 to 3 times too large."}, "notes": ["The gradients are for atoms at rest. Vzz is the tensor's principal value of largest size. A coupling is the size of eQVzz/h, for the isotope's tabulated quadrupole moment Q (Stone, IAEA, INDC(NDS)-0833, 2021). A site's number counts its element's sites in the structure's order.", "The gradients are those of the magnetic state, whose order, uneven filling of the orbitals or slight distortion can give a site a gradient or an asymmetry that the structure's symmetry forbids. Where it makes a site's atoms differ, the largest is given. An NQR line leaves out the hyperfine field of that order, which would split it.", "The remaining notes are on the crystal's structure and ground state.", "In our tests on oxides, the gap in r²SCAN with a U missed measured ones by 0.5 eV on average, and was about as often too wide as too narrow.", "r²SCAN+U can choose the wrong magnetic order, or give one to a crystal that really has none."], "caution": "The crystal's structure or ground state is in some doubt; see the notes after the results.", "structure": {"cell": {"a": 5.81, "c": 8.808}, "sites": [["Co", "4c", 0.2483, 0.2483, 0.375], ["Mn", "4a", 0, 0.2523, 0], ["Ga", "4b", 0.5, 0.2508, 0], ["O", "8d", 0.0298, 0.2484, 0.752], ["O", "8d", 0.2502, 0.4804, 0.9841]], "relaxed_in": "r²SCAN+U (U = 2.3 eV on Co and 1.7 eV on Mn)", "starting_structure": "a calculated one from the Open Quantum Materials Database"}, "values": {"sites": {"Co": {"Vzz_1e21_V_per_m2": -1.67, "asymmetry": 0.49, "isotope": "59Co", "quadrupole_coupling_size_MHz": 17.0, "highest_NQR_line_MHz": 3.55}, "Mn": {"Vzz_1e21_V_per_m2": -4.5, "asymmetry": 0.59, "isotope": "55Mn", "quadrupole_coupling_size_MHz": 35.9, "highest_NQR_line_MHz": 10.2}, "Ga": {"Vzz_1e21_V_per_m2": 5.66, "asymmetry": 0.47, "Vzz_axis": "towards a neighbouring O", "isotope": "69Ga", "quadrupole_coupling_size_MHz": 23.4, "highest_NQR_line_MHz": 12.1}, "O1": {"Vzz_1e21_V_per_m2": -3.88, "asymmetry": 0.36, "isotope": "17O", "quadrupole_coupling_size_MHz": 2.4, "highest_NQR_line_MHz": 0.703}, "O2": {"Vzz_1e21_V_per_m2": -1.09, "asymmetry": 0.63, "isotope": "17O", "quadrupole_coupling_size_MHz": 0.673, "highest_NQR_line_MHz": 0.189}}}, "ground_state": {"method": "r²SCAN+U", "program": "dft", "energy_above_hull_meV_per_atom": 19, "magnetic_order": "ferrimagnetic"}, "notes_on_the_results": {"notes": ["By Löwdin's projections, Ga's p orbital along the axis of Vzz holds 0.45 electrons, and the two across it 0.46 each on average. These counts move charge from anions to cations, so they compare only between sites with like neighbours, and to about 0.03 electron. In our tests an imbalance of under 0.2 electron followed the gradient poorly.", "The remaining notes are on the crystal's structure and ground state.", "The electrons with a U may settle in several states, and this is the lowest that a search found in this cell."]}, "run_times": {"this_property": ["r²SCAN+U single point with electric field gradients (28 atoms, 150 k-points, spin-polarised): 65 s on 16 vCPUs (AMD EPYC).", "r²SCAN+U single point (28 atoms, 150 k-points, spin-polarised): 83 s on 16 vCPUs (AMD EPYC).", "Together these used 39 vCPU-minutes."]}}